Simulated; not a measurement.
{"formula": "Ge", "crystal": "Ge", "space_group": "Fd-3m", "property": "how much a point defect lowers the lattice thermal conductivity", "of": {"defect": "Fe on Ge's site", "site": "8a (0.125, 0.125, 0.125)", "charge": -1, "unpaired_electrons": 3, "masses_amu": {"Fe": 55.8, "Ge": 72.6}, "1e20_per_cm3_as_percent_of_the_atoms": 0.23}, "method": {"programs": "VASP 6.6.1, with our own scripts for the relaxations and force constants", "steps": ["The defect's spin and starting structure were taken from a separate search of ours in VASP, among several structures.", "The aim was to relax it in r²SCAN in supercells of 64 and 216 sites, and in HSE06 and PBEsol in 64, in a uniform background charge, and to take its force constants from moving the nearby atoms by ±0.02 Å, for its scattering of phonons. The runs have a cutoff of 420 eV and one k-point, away from Γ, but for r²SCAN's relaxation in the small supercell, which has 4 symmetric ones."], "sites_in_the_supercells": {"small": 64, "large": 216}}, "no_result": "Its force constants in r²SCAN, in the small supercell, leave one distortion unstable, but relaxing along that gained under 1 meV. So either its well is too flat for these force constants to resolve, or the single k-point has softened it, and no harmonic scattering rates can be given.", "structure": {"host": {"cell_in_Å": {"r²SCAN": {"a": 5.68}, "HSE06": {"a": 5.675}, "PBEsol": {"a": 5.701}}, "sites_in_r²SCAN": [["Ge", "8a", 0.125, 0.125, 0.125]], "origin_choice": 2, "starting_structure": "a measured one from the Crystallography Open Database"}}, "notes": ["VASP prints its BRMIX warning once in a charged cell's first, rough run, since that starts from neutral atoms' density. That one is harmless."], "run_times": ["r²SCAN relaxation in VASP, 9 runs (64 atoms): 904 to 4,119 s each on 32 vCPUs (AMD EPYC, Intel Xeon).", "r²SCAN relaxation in VASP, 2 runs (64 atoms): 285 to 1,254 s each on 16 vCPUs (AMD EPYC, Intel Xeon).", "r²SCAN force constants in VASP, 4 runs (64 atoms): 4,356 to 16,531 s each on 16 vCPUs (AMD EPYC, Intel Xeon).", "the change in the force constants, and the supercell's stability: 2 s on 4 vCPUs (AMD EPYC)."]}